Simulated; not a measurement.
{"formula": "C6H14ClEuN10O7", "space_group": "P-1", "property": "effective masses", "method": {"name": "r²SCAN+rVV10 without spin–orbit coupling or phonons, as the bare bands' conductivity masses, averaged over each edge's carriers at 300 K", "program": "The DFT code and BoltzTraP2 26.3.1"}, "notes": ["A carrier's mass is the harmonic mean over directions.", "The distance to the next band is the least at one k-point, among the states within 0.1 eV of the edge.", "Spin–orbit coupling on its heavy atoms can change the masses markedly.", "The moments are held in their order, which a real crystal may have lost at 300 K. Another order, even of nearly the same energy, can halve or double a heavy mass.", "Values are capped at 50 mₑ. A heavier mass is only rough, and the interpolation's noise can make it far too light.", "Coordinates of k are in the reciprocal axes of the conventional cell.", "The remaining notes are on the crystal's structure and ground state.", "r²SCAN puts Eu's filled 4f levels too high, which narrows the gap of a compound of divalent Eu or closes it, and its volume can be 5% too small. It also binds trivalent Eu too weakly, by about 0.6 eV for each Eu atom beyond its usual error, in our test against measurement.", "Beside the open 4f shell of trivalent Ce, Eu or Yb, the gap in r²SCAN+rVV10 usually opens at the 4f levels, and was 4 to 8 times too narrow in our tests on five oxides.", "r²SCAN+rVV10 can choose the wrong magnetic order, or give one to a crystal that really has none."], "caution": "Some of these results are doubtful; see the notes after them.", "values": {"electron_mass_mₑ": "over 50", "electron_masses_by_direction_mₑ": {"at 5° from b": "over 50", "at 20° from the normal to the bc plane": "over 50", "at 27° from [1−11]": "over 50"}, "electron_density_of_states_mass_mₑ": 19, "effective_density_of_conduction_states_at_300_K_per_cm3": 2e+21, "conduction_bottom_at": "zone-boundary point k = (0, 0.5, 0.5)", "distance_to_the_next_conduction_band_of_its_spin_eV": 3.91, "hole_mass_mₑ": 25, "hole_masses_by_direction_mₑ": {"at 9° from c": 16, "at 6° from a": 20, "at 4° from the normal to the ac plane": "over 50"}, "hole_density_of_states_mass_mₑ": 11, "effective_density_of_valence_states_at_300_K_per_cm3": 8.6e+20, "valence_top_at": "zone-boundary point k = (0, 0.5, 0)", "distance_to_the_next_valence_band_of_its_spin_eV": 0.02}, "structure": {"cell": {"a": 9.077, "b": 10.039, "c": 9.875, "alpha": 61.51, "beta": 76.56, "gamma": 86.47}, "sites": [["Eu", "2i", 0.1516, 0.1177, 0.0344], ["C", "2i", 0.0841, 0.2303, 0.722], ["C", "2i", 0.1074, 0.2738, 0.5478], ["C", "2i", 0.2273, 0.84, 0.9235], ["C", "2i", 0.2486, 0.5204, 0.8998], ["C", "2i", 0.3604, 0.7467, 0.8997], ["C", "2i", 0.3652, 0.4093, 0.4256], ["O", "2i", 0.0011, 0.1128, 0.8217], ["O", "2i", 0.0604, 0.1096, 0.2926], ["O", "2i", 0.0968, 0.7913, 0.9402], ["O", "2i", 0.1535, 0.3067, 0.76], ["O", "2i", 0.2635, 0.9602, 0.9203], ["O", "2i", 0.3168, 0.9446, 0.2087], ["O", "2i", 0.4185, 0.1938, 0.9], ["N", "2i", 0.1663, 0.5463, 0.3874], ["N", "2i", 0.2161, 0.5877, 0.7559], ["N", "2i", 0.2125, 0.4033, 0.4485], ["N", "2i", 0.2293, 0.3731, 0.0046], ["N", "2i", 0.2876, 0.3556, 0.1263], ["N", "2i", 0.287, 0.6335, 0.3298], ["N", "2i", 0.3167, 0.5895, 0.9591], ["N", "2i", 0.3383, 0.483, 0.1019], ["N", "2i", 0.4132, 0.5551, 0.3508], ["N", "2i", 0.4495, 0.2884, 0.4741], ["H", "2i", -0.0005, 0.2993, 0.5132], ["H", "2i", 0.0459, 0.9195, 0.6512], ["H", "2i", 0.1228, 0.0698, 0.3705], ["H", "2i", 0.1518, 0.1773, 0.5319], ["H", "2i", 0.1615, 0.5179, 0.7333], ["H", "2i", 0.1873, 0.6973, 0.7126], ["H", "2i", 0.321, 0.9533, 0.3024], ["H", "2i", 0.2944, 0.8348, 0.2494], ["H", "2i", 0.4125, 0.7985, 0.7729], ["H", "2i", 0.4517, 0.292, 0.8046], ["H", "2i", 0.4445, 0.7509, 0.9605], ["H", "2i", 0.4077, 0.1867, 0.4964], ["H", "2i", 0.4717, 0.1178, 0.8763], ["H", "2i", 0.437, 0.6904, 0.5681], ["Cl", "2i", 0.2802, 0.9624, 0.5211]], "relaxed_in": "r²SCAN+rVV10", "starting_structure": "a measured one from the Crystallography Open Database"}, "ground_state": {"method": "r²SCAN+rVV10", "program": "dft", "energy_above_hull_meV_per_atom": 187, "magnetic_order": "antiferromagnetic"}, "notes_on_the_results": {"notes": ["The conduction band comes within 0.02 eV of its bottom at the zone-boundary point k = (0, 0.5, 0) too.", "Electrons, whose edge lies at the zone-boundary point k = (0, 0.5, 0.5): 120 mₑ at 5° from b, 400 at 20° from the normal to the bc plane and 1800 at 27° from [1−11], with a harmonic mean of 260. Their band comes within 0.02 eV of that edge at the zone-boundary point k = (0, 0.5, 0), where the gap counts as direct. Their density-of-states mass, with all bands and valleys, is 18.7 mₑ. At the edge's own wavevector, the next band of its spin lies 3.92 eV higher. Among the states within 0.1 eV of the edge, that vertical distance falls to about 3.91 eV.", "Holes, whose edge lies at the zone-boundary point k = (0, 0.5, 0): 15.6 mₑ at 9° from c, 20.1 at 6° from a and 140 at 4° from the normal to the ac plane, with a harmonic mean of 24.8. Their density-of-states mass, with all bands and valleys, is 10.5 mₑ. At the edge's own wavevector, the next band of its spin lies 0.16 eV lower. Among the states within 0.1 eV of the edge, that vertical distance falls to about 0.02 eV.", "HSE06 puts the conduction bottom at Γ, so the electrons' masses may differ from these.", "HSE06 puts the valence top at Γ, so the holes' masses may differ from these.", "The gap of these bands, 0.18 eV, is well under HSE06's, 2.19, so their edges may be other states than the real ones, or have other shapes.", "The remaining notes are on the crystal's structure and ground state.", "Its volume ends 6% smaller than in the measured structure from which it began. The calculation leaves out thermal and zero-point expansion.", "Its Eu has a moment of about 6 μB, which marks it as trivalent, or nearly so. The real trivalent ion has no moment in its ground state, since its orbital moment, which is left out here, cancels its spin. r²SCAN+rVV10 also puts its one empty majority-spin 4f level at or just above the Fermi level, which closes any real gap or makes it far too narrow."], "on_the_method": {"known_error": "We have no test on magnets or on bands as narrow as its electrons' and holes', whose masses depend strongly on the functional, and whose real carriers often hop as small polarons."}}, "run_times": {"this_property": ["r²SCAN+rVV10 single point with band energies, 4 runs (78 atoms, 60 k-points, spin-polarised): from 2.4 min (bands at 42 k-points) to 7.6 min (bands at 320 k-points) on 16 vCPUs (AMD EPYC), summing to 21 min.", "BoltzTraP2, band interpolation and Boltzmann transport (78 atoms, 10 bands, 63 irreducible k-points): 3 s on 4 vCPUs (Intel Xeon).", "Together these used 5.5 vCPU-hours."]}}